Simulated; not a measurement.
{"case": "W in place of Ni at the interface of NiSi(001) on Si(001)", "method": "The results below are calculated by density functional theory, and not measured. Each follows the name of its functional. The learned potential PET-MAD relaxed 264 starting structures. From its lowest and undistorted sites, r²SCAN in our DFT code (PAW, 500 eV, Gaussian smearing of 0.1 eV) relaxed 13 to 0.02 eV/Å on a shifted 3×2 k-mesh, and gave the listed sites' values on 5×4. The slab has a dipole correction. Its two ends are held, at the distance that PET-MAD's relaxation or else the clean cell gave, unless r²SCAN's stress across it was over 0.3 GPa and so reset that. HSE06, also in our DFT code, ran on the whole cell at r²SCAN's structures. Its value is its difference from r²SCAN on 3×2, added to r²SCAN's. Taking that on 2×2 instead moves the energies and shifts that are given by up to 0.04 eV. For 2 of HSE06's sites our DFT code warned that a state with a gap or unpaired electrons might lie lower, which wasn't pursued. Band edges are the bulk crystal's in the same functional, placed in the cell by the potential at its atoms. For the lower density, only each region's lowest site, and any undistorted rival of a distorted one, were relaxed again by r²SCAN in a wider cell, with spin where they had it and values on 2×3. The meshes leave a change of under about 0.03 eV between the densities unresolved. A site has spin only where a moment is given. Nothing has spin–orbit coupling.", "check_against_measurements": "This method failed its check against measurements: r²SCAN missed 14 segregation and partition energies at silicides and germanides by 0.46 eV (root mean square), against 0.28 eV for guessing zero, though nearly all of those rest on one study each and about half weren't at equilibrium. Its shifts at the lowest site missed 22 measured changes in the effective barrier, mostly at unknown densities of dopant, by 0.26 eV, against 0.29 eV for guessing no change, and had the right sign for only 11 of the 15 that were 0.1 eV or more. No measurement tested the segregation energy from the semiconductor's interior, which site is lowest, the barriers themselves, or any value in HSE06 or at the lower density.", "numerical_checks": "In 24 cases at contacts, r²SCAN single points in VASP came within 0.08 eV of our DFT code's for one segregation energy each and any shift, and a finer k-mesh moved those by up to 0.04 eV. A longer search found no lower site for that energy but for a form of Se in Si that only a dense sheet can take. A slab thinner by a fifth moved four dopants' energies at one contact by up to 0.07 eV from the semiconductor's interior and 0.13 eV from the metal's.", "limits": "This is one ordered interface at 0 K, with one dopant atom in each cell. It has no steps, dislocations, vacancies, clusters or second phases, which can dominate a real sample, and nothing tests whether so much of the dopant would dissolve.", "interface": "Calculated figures here are r²SCAN's, unless another method is named. NiSi (MnP type, space group Pnma, with a = 5.11, b = 3.35 and c = 5.57 Å before straining) is laid with its (001) face on Si(001), and its [2 1 0] direction along the semiconductor's [0 1 0]. The semiconductor has r²SCAN's own lattice, and the contact is strained to fit it, by +1.3% along that direction and +2.7% across it, with a shear strain of 0.5%. That leaves it under a mean tension of 3.5 GPa, which a relaxed film lacks. That stress lowers a dopant's energy inside the contact by about 0.11 eV for each 5 Å³ that it adds, and does the opposite for one that shrinks the crystal. This orientation was picked because it fits a small cell, and needn't be the one in which a real film grows. The Si ends in a plane of 5 Si (a whole one has 6), with 1 bond between those atoms. The next plane has 1 Ni, and the one over it 6 Si. At the interface, 1 Si and 1 Ni lie off the contact's own sites, and are counted with it. The bonds from the semiconductor to the contact, up to 1.2 times the sum of the covalent radii, are 8 Si–Ni of 2.30 to 2.79 Å and 7 Si–Si of 2.32 to 2.61 Å. The slab has 30 Å of the semiconductor under 17 Å of the contact. The contact's far face is held on the strained crystal's sites, and is bare. Hydrogen closes every bond of the semiconductor's far face. The learned potential PET-MAD searched over where each crystal ends and how the two lie, with single atoms of Ni and Si added or removed, and r²SCAN relaxed 10 of its lowest structures. The lowest of those was taken. Short anneals with that potential then found no lower arrangement of the same atoms, and in r²SCAN another is only 0.07 eV higher. The search may have missed a lower structure, and kept only abrupt ones, so any mixing or further reaction of the two crystals is left out. The structure wasn't compared with a measured one.", "definitions": "The segregation energy is that of the cell with W on the lowest site found at the interface, less that with it on the lowest found in one side's interior, both in place of Ni. It is negative where the dopant prefers the interface, which reaches from about 3.4 Å under the boundary to 3.7 Å over it. The boundary is the height at which Si, below, meets NiSi. The energies in sites count from that lowest site at the interface. Every cell is neutral and has one dopant, so in an interior too the dopants form a sheet. Its carriers can pass to the other side, 1 to 2 nm away, so that reference isn't a bulk crystal's at a set Fermi level. The shift is the doped cell's barrier for electrons less the clean cell's, from the electrostatic potential at the deep atoms of each side, so that it includes any band bending in the first 1 to 2 nm. The barrier for holes changes by as much the other way. A barrier lies between the Fermi level and a band edge of bulk Si, and is negative where the Fermi level is in that band. W was also tried in place of Si or as an interstitial, with DFT only where the potential put that near the lowest. Sites that replace different atoms are compared at the chemical potentials that the crystals Si and NiSi set.", "warnings": ["In r²SCAN the fit leaves NiSi under a mean tension of 3.5 GPa, which can move a misfitting dopant's energy there by tenths of an eV from a relaxed film's.", "Some of these results are doubtful; see the notes after them."], "dopant_density_in_1e14_per_cm2": 1.12, "segregation_energy_eV": {"from the interior of NiSi": {"r2SCAN": -1.59, "HSE06": -1.69}}, "electron_barrier_shift_eV": {"r2SCAN": -0.07, "HSE06": -0.09}, "lowest_site_at_the_interface": {"relaxed_in": "r2SCAN", "place": "the third atomic layer of NiSi", "sort": "in place of Ni", "height_over_the_boundary_A": 1.5, "neighbours": "9 Si at 2.49 to 2.75 Å and 4 Ni at 2.79 to 3.15 Å", "replaces_atom": 183, "moved_off_that_site_A": 0.6}, "barriers_eV": {"r2SCAN": {"clean": {"for electrons": 0.67, "for holes": 0.11}, "doped": {"for electrons": 0.6, "for holes": 0.18}}, "HSE06": {"clean": {"for electrons": 0.9, "for holes": 0.25}, "doped": {"for electrons": 0.81, "for holes": 0.34}}}, "at_a_lower_density_in_r2SCAN": {"dopant_density_in_1e14_per_cm2": 0.56, "segregation_energy_eV": {"from the interior of NiSi": -1.42}, "electron_barrier_shift_eV": -0.05, "neighbours_at_the_interface": "9 Si at 2.50 to 2.77 Å and 4 Ni at 2.78 to 3.17 Å"}, "over_all_sorts_of_site_in_r2SCAN": {"lowest_sort": {"at the interface": "in place of Ni", "inside Si": "as an interstitial", "inside NiSi": "in place of Ni"}, "segregation_energy_eV": {"from the interior of Si": -4.03, "from the interior of NiSi": -1.59}, "electron_barrier_shift_eV": -0.07}, "sites": [{"relaxed_in": "r2SCAN", "place": "the interior of Si", "sort": "as an interstitial", "height_over_the_boundary_A": -13.6, "neighbours": "10 Si at 2.44 to 2.75 Å", "counts_as_the_interface": false, "energy_eV": {"r2SCAN": 4.03}, "raises_the_upper_ends_levels_against_the_lowers_by_eV": {"r2SCAN": 0.27}}, {"relaxed_in": "r2SCAN", "place": "the third atomic layer of NiSi", "sort": "in place of Ni", "height_over_the_boundary_A": 1.5, "neighbours": "8 Si at 2.51 to 2.95 Å and 3 Ni at 2.78 to 2.99 Å", "replaces_atom": 159, "moved_off_that_site_A": 0.5, "counts_as_the_interface": true, "energy_eV": {"r2SCAN": 1.13}, "electron_barrier_shift_eV": {"r2SCAN": -0.09}}, {"relaxed_in": "r2SCAN", "place": "the third atomic layer of NiSi", "sort": "in place of Ni", "height_over_the_boundary_A": 1.5, "neighbours": "9 Si at 2.49 to 2.75 Å and 4 Ni at 2.79 to 3.15 Å", "replaces_atom": 183, "moved_off_that_site_A": 0.6, "counts_as_the_interface": true, "energy_eV": {"r2SCAN": 0.0, "HSE06": 0.0}, "electron_barrier_shift_eV": {"r2SCAN": -0.07, "HSE06": -0.09}}, {"relaxed_in": "r2SCAN", "place": "the fourth atomic layer of NiSi", "sort": "in place of Ni", "height_over_the_boundary_A": 2.1, "neighbours": "7 Si at 2.41 to 3.00 Å and 5 Ni at 2.69 to 3.22 Å", "replaces_atom": 152, "moved_off_that_site_A": 0.6, "counts_as_the_interface": true, "energy_eV": {"r2SCAN": 1.09}, "electron_barrier_shift_eV": {"r2SCAN": -0.05}}, {"relaxed_in": "r2SCAN", "place": "the fourth atomic layer of NiSi", "sort": "in place of Ni", "height_over_the_boundary_A": 2.2, "neighbours": "7 Si at 2.47 to 2.67 Å and 5 Ni at 2.74 to 3.14 Å", "replaces_atom": 184, "moved_off_that_site_A": 0.4, "largest_move_of_another_atom_A": 0.7, "counts_as_the_interface": true, "energy_eV": {"r2SCAN": 0.86}, "electron_barrier_shift_eV": {"r2SCAN": -0.02}}, {"relaxed_in": "r2SCAN", "place": "the interior of NiSi", "sort": "in place of Ni", "height_over_the_boundary_A": 7.1, "neighbours": "6 Si at 2.41 to 2.54 Å and 4 Ni at 2.68 to 2.80 Å", "replaces_atom": 224, "counts_as_the_interface": false, "energy_eV": {"r2SCAN": 1.59, "HSE06": 1.69}}, {"relaxed_in": "r2SCAN", "place": "the interior of NiSi", "sort": "in place of Ni", "height_over_the_boundary_A": 7.2, "neighbours": "7 Si at 2.38 to 3.05 Å and 4 Ni at 2.68 to 2.84 Å", "replaces_atom": 240, "counts_as_the_interface": false, "energy_eV": {"r2SCAN": 1.66}}], "change_in_an_electrons_potential_energy": {"about": "In r²SCAN, with the dopant on that lowest site: the median over the other atoms in slices of 4 Å, against the deep atoms of Si.", "height_over_the_boundary_A": [-29, -26, -22, -18, -14, -10, -5, -2, 2, 6, 10, 14, 16], "eV": [0.0, 0.0, 0.0, 0.0, 0.0, 0.0, -0.01, -0.02, 0.05, 0.07, 0.07, 0.07, 0.07]}, "structures": {"about": "Cartesian positions in Å, both relaxed in r²SCAN. The doped one has the lowest site at the interface, and began from PET-MAD's relaxed structure. Atoms count from 1.", "cell": [[3.8496, 7.6993, 0.0], [-7.6993, 7.6993, 0.0], [0.0, 0.0, 60.9708]], "boundary_z": 37.75, "held_atoms": [1, 2, 9, 10, 17, 18, 25, 26, 33, 34, 41, 42, 49, 50, 51, 52, 53, 54, 55, 56, 57, 58, 59, 60, 204, 205, 206, 207, 220, 221, 222, 223, 236, 237, 238, 239, 252, 253, 254, 255, 268, 269, 270, 271], "clean": ["Si 3.535 7.681 7.873", "Si 0.033 1.907 9.158", "Si -5.745 5.756 10.518", "Si -5.783 7.681 11.877", "Si -0.008 11.530 13.237", "Si -3.854 5.755 14.597", "Si 1.920 9.605 15.958", "Si -1.929 3.830 17.319", "Si -0.315 3.832 7.873", "Si 0.033 5.756 9.159", "Si -5.746 9.605 10.518", "Si 1.917 3.831 11.877", "Si -3.858 7.680 13.237", "Si -3.854 9.605 14.598", "Si -1.929 5.755 15.958", "Si -1.929 7.679 17.318", "Si -0.315 7.681 7.873", "Si 0.033 9.606 9.159", "Si 1.954 5.756 10.518", "Si 1.917 7.681 11.877", "Si -3.858 11.530 13.237", "Si -3.854 13.454 14.597", "Si -1.929 9.605 15.958", "Si -1.929 11.529 17.319", "Si -0.315 11.531 7.873", "Si -3.817 5.756 9.159", "Si -1.896 1.906 10.518", "Si -1.933 3.831 11.877", "Si 3.842 7.680 13.237", "Si -0.005 1.906 14.597", "Si -1.930 13.454 15.958", "Si -5.779 7.679 17.318", "Si -4.165 7.681 7.873", "Si -3.817 9.606 9.159", "Si -1.896 5.756 10.518", "Si -1.933 7.681 11.877", "Si -0.008 3.831 13.237", "Si -0.005 5.755 14.597", "Si -5.779 9.605 15.958", "Si -5.779 11.529 17.319", "Si -4.164 11.531 7.873", "Si -3.816 13.456 9.159", "Si -1.896 9.605 10.518", "Si -1.933 11.530 11.877", "Si -0.008 7.680 13.237", "Si -0.005 9.605 14.598", "Si 1.920 5.755 15.958", "Si 1.920 7.679 17.318", "H 2.062 7.680 7.670", "H -7.448 7.681 6.500", "H 0.252 3.832 6.500", "H -1.788 3.831 7.670", "H -1.788 7.683 7.670", "H 0.252 7.680 6.501", "H -1.788 11.531 7.670", "H -3.599 3.832 6.500", "H -5.638 7.681 7.670", "H -3.597 7.682 6.500", "H -5.637 11.531 7.671", "H -3.597 11.531 6.501", "Si -3.854 15.378 18.679", "Si -0.004 1.904 20.039", "Si -1.928 13.454 21.402", "Si -5.778 7.680 22.763", "Si -0.003 11.527 24.118", "Si -3.856 5.751 25.477", "Si 1.924 9.603 26.849", "Si -1.931 3.830 28.212", "Si -3.853 15.369 29.562", "Si -0.005 3.830 18.680", "Si -0.004 5.755 20.040", "Si -5.779 9.603 21.399", "Si -5.778 11.527 22.759", "Si -3.853 7.681 24.125", "Si -3.852 9.607 25.487", "Si -1.932 5.746 26.836", "Si -1.925 7.673 28.185", "Si -0.009 3.836 29.577", "Si -0.004 7.679 18.678", "Si -0.004 9.603 20.039", "Si 1.921 5.755 21.402", "Si 1.921 7.679 22.764", "Si -3.852 11.526 24.119", "Si -3.852 13.449 25.479", "Si -1.923 9.611 26.846", "Si -1.925 11.536 28.213", "Si -0.003 7.657 29.543", "Si -0.004 11.529 18.680", "Si -3.854 5.755 20.040", "Si 1.921 9.602 21.400", "Si -1.928 3.829 22.758", "Si -3.853 15.379 24.125", "Si -0.003 1.907 25.485", "Si -1.929 13.452 26.841", "Si -5.780 7.679 28.197", "Si -0.003 11.531 29.582", "Si -3.854 7.679 18.678", "Si -3.854 9.603 20.039", "Si -1.929 5.756 21.401", "Si -1.928 7.680 22.763", "Si -0.004 3.827 24.118", "Si -0.004 5.748 25.481", "Si -5.779 9.610 26.848", "Si -5.777 11.531 28.218", "Si -3.848 7.685 29.541", "Si -3.854 11.529 18.680", "Si -3.853 13.454 20.041", "Si -1.929 9.602 21.399", "Si -1.928 11.526 22.758", "Si -0.003 7.679 24.126", "Si 0.000 9.606 25.484", "Si 1.923 5.744 26.839", "Si 1.926 7.666 28.195", "Si -3.847 11.535 29.580", "Si -0.022 1.896 30.914", "Si -5.741 5.768 32.292", "Si -5.772 7.706 33.649", "Si 0.009 11.466 35.071", "Si -4.063 5.712 36.398", "Si -1.727 1.905 37.974", "Si -0.002 5.762 30.946", "Si -5.784 9.593 32.247", "Si -5.773 11.502 33.606", "Si -3.907 7.696 35.088", "Si -3.691 9.689 36.354", "Si -2.002 5.783 37.556", "Si -0.018 9.568 30.900", "Si 1.926 5.772 32.310", "Si 1.911 7.706 33.685", "Si -3.771 11.503 34.866", "Si -3.848 13.397 36.214", "Si -2.267 7.785 38.707", "Si -3.834 5.784 30.920", "Si 1.890 9.587 32.263", "Si -1.997 3.822 33.589", "Si 0.010 0.012 35.015", "Si 0.012 1.956 36.363", "Si -2.168 13.195 37.837", "Si -3.844 9.594 30.916", "Si -1.930 5.791 32.313", "Si -1.928 7.685 33.750", "Si -0.072 3.782 34.877", "Si -0.032 5.691 36.228", "Si -5.747 10.341 37.471", "Si -3.840 13.460 30.950", "Si -1.921 9.555 32.285", "Si -1.840 11.497 33.589", "Si 0.027 7.764 35.120", "Si 0.037 9.645 36.636", "Si 1.928 5.040 37.331", "Ni -5.861 9.662 39.691", "Ni 0.779 4.334 40.373", "Si -3.802 9.717 38.960", "Si -4.628 11.447 40.749", "Ni -2.969 8.458 42.410", "Ni -4.143 10.689 43.003", "Si -5.232 9.022 41.822", "Si 1.263 3.597 43.589", "Ni -0.466 6.515 39.768", "Ni -1.244 9.086 40.318", "Si 1.891 6.129 39.381", "Si 0.825 8.195 40.809", "Ni 2.346 5.218 42.394", "Ni 1.210 7.523 43.044", "Si 0.089 5.824 41.917", "Si -1.030 8.241 43.635", "Ni -2.566 11.567 39.612", "Ni -3.786 13.638 40.447", "Si -0.415 10.983 39.132", "Si -5.179 5.426 40.746", "Ni 0.052 9.830 42.382", "Ni -1.050 12.223 43.012", "Si -2.165 10.650 41.739", "Si -3.324 12.884 43.521", "Ni 2.879 8.185 39.696", "Ni -2.376 2.676 40.278", "Si -6.408 7.429 39.241", "Si -0.033 2.162 40.918", "Ni -6.016 6.835 42.350", "Ni 0.485 1.402 43.096", "Si 3.219 7.462 41.904", "Si -1.842 2.031 43.618", "Ni -3.042 5.229 39.689", "Ni -4.279 7.652 40.189", "Si -1.078 4.114 39.054", "Si -2.252 6.872 41.066", "Ni -0.762 3.649 42.432", "Ni -1.870 5.993 43.142", "Si -2.930 4.332 41.829", "Si -4.090 6.748 43.606", "Ni -1.899 9.864 37.856", "Ni -5.660 9.812 45.120", "Ni 0.883 4.401 45.786", "Si -3.396 9.184 44.576", "Si -4.540 11.441 46.317", "Ni -2.997 8.345 47.832", "Ni -5.662 9.812 50.557", "Ni 0.883 4.413 51.214", "Ni -4.153 10.652 48.504", "Si -3.394 9.131 50.017", "Si -5.266 9.025 47.302", "Si 1.271 3.621 49.037", "Si -4.553 11.446 51.802", "Ni -3.007 8.348 53.259", "Ni -4.162 10.658 53.937", "Si -5.272 9.029 52.725", "Si 1.272 3.640 54.471", "Ni -0.269 6.713 45.117", "Ni -1.424 9.052 45.796", "Si 1.985 6.023 44.569", "Si 0.834 8.346 46.332", "Ni 2.389 5.254 47.828", "Ni -0.272 6.728 50.559", "Ni -1.425 9.032 51.223", "Ni 1.233 7.555 48.509", "Si 1.997 6.041 50.020", "Si 0.123 5.926 47.297", "Si -1.034 8.247 49.049", "Si 0.834 8.366 51.802", "Ni 2.382 5.269 53.259", "Ni 1.227 7.579 53.937", "Si 0.117 5.949 52.725", "Si -1.038 8.259 54.471", "Ni -2.580 11.380 45.085", "Ni -3.731 13.657 45.746", "Si -0.329 10.685 44.543", "Si -1.472 12.988 46.323", "Ni 0.073 9.875 47.836", "Ni -2.580 11.353 50.559", "Ni -3.732 13.654 51.218", "Ni -1.078 12.191 48.509", "Si -0.315 10.665 50.019", "Si -2.190 10.575 47.287", "Si -3.342 12.871 49.044", "Si -1.473 12.986 51.803", "Ni 0.073 9.888 53.259", "Ni -1.082 12.198 53.937", "Si -2.192 10.569 52.725", "Si -3.347 12.879 54.471", "Ni 2.803 8.238 45.111", "Ni -2.222 2.855 45.793", "Si -6.454 7.588 44.573", "Si 0.059 2.181 46.320", "Ni -6.080 6.805 47.826", "Ni 2.806 8.269 50.560", "Ni -2.194 2.874 51.222", "Ni 0.459 1.401 48.505", "Si -6.474 7.587 50.016", "Si 3.204 7.461 47.295", "Si -1.810 2.081 49.048", "Si 0.065 2.207 51.802", "Ni -6.087 6.809 53.259", "Ni 0.458 1.419 53.937", "Si 3.197 7.489 52.725", "Si -1.807 2.100 54.471", "Ni -3.364 5.193 45.120", "Ni -4.494 7.520 45.782", "Si -1.099 4.472 44.618", "Si -2.240 6.822 46.326", "Ni -0.705 3.707 47.825", "Ni -3.352 5.193 50.558", "Ni -4.503 7.495 51.216", "Ni -1.845 6.022 48.505", "Si -1.086 4.501 50.016", "Si -2.967 4.398 47.293", "Si -4.109 6.712 49.042", "Si -2.245 6.828 51.801", "Ni -0.697 3.729 53.259", "Ni -1.852 6.039 53.937", "Si -2.962 4.410 52.725", "Si -4.117 6.719 54.471"], "doped": ["Si 3.535 7.681 7.872", "Si 0.033 1.907 9.157", "Si -5.740 5.752 10.518", "Si -5.759 7.676 11.878", "Si 0.021 11.523 13.239", "Si -3.811 5.747 14.600", "Si 1.969 9.594 15.961", "Si -1.866 3.818 17.323", "Si -0.315 3.832 7.872", "Si 0.033 5.756 9.158", "Si -5.741 9.602 10.517", "Si 1.941 3.827 11.878", "Si -3.829 7.673 13.239", "Si -3.811 9.597 14.600", "Si -1.881 5.744 15.961", "Si -1.866 7.668 17.322", "Si -0.315 7.681 7.872", "Si 0.033 9.606 9.157", "Si 1.959 5.752 10.517", "Si 1.941 7.676 11.878", "Si -3.829 11.523 13.239", "Si -3.811 13.446 14.600", "Si -1.881 9.594 15.961", "Si -1.866 11.517 17.323", "Si -0.315 11.531 7.872", "Si -3.817 5.756 9.157", "Si -1.891 1.903 10.517", "Si -1.909 3.827 11.877", "Si 3.870 7.673 13.239", "Si 0.039 1.898 14.600", "Si -1.881 13.443 15.961", "Si -5.716 7.668 17.322", "Si -4.165 7.681 7.872", "Si -3.817 9.606 9.158", "Si -1.892 5.752 10.517", "Si -1.909 7.676 11.878", "Si 0.021 3.823 13.238", "Si 0.039 5.747 14.600", "Si -5.731 9.594 15.961", "Si -5.716 11.517 17.323", "Si -4.164 11.531 7.872", "Si -3.816 13.456 9.158", "Si -1.891 9.602 10.517", "Si -1.909 11.526 11.878", "Si 0.021 7.673 13.239", "Si 0.039 9.597 14.600", "Si 1.969 5.744 15.961", "Si 1.984 7.668 17.322", "H 2.062 7.680 7.669", "H -7.448 7.681 6.499", "H 0.252 3.832 6.499", "H -1.788 3.831 7.668", "H -1.788 7.683 7.669", "H 0.252 7.680 6.499", "H -1.788 11.531 7.669", "H -3.599 3.832 6.499", "H -5.638 7.681 7.669", "H -3.597 7.682 6.499", "H -5.637 11.531 7.670", "H -3.597 11.531 6.499", "Si -3.786 15.364 18.684", "Si 0.079 1.888 20.046", "Si -1.840 13.436 21.408", "Si -5.674 7.660 22.771", "Si 0.105 11.505 24.126", "Si -3.730 5.727 25.488", "Si 2.050 9.578 26.859", "Si -1.787 3.799 28.229", "Si -3.700 15.349 29.574", "Si 0.064 3.815 18.685", "Si 0.080 5.740 20.046", "Si -5.689 9.584 21.406", "Si -5.674 11.508 22.766", "Si -3.744 7.658 24.134", "Si -3.730 9.585 25.494", "Si -1.801 5.716 26.848", "Si -1.782 7.646 28.192", "Si 0.145 3.806 29.592", "Si 0.064 7.664 18.683", "Si 0.080 9.588 20.045", "Si 2.009 5.736 21.408", "Si 2.024 7.659 22.771", "Si -3.744 11.505 24.126", "Si -3.727 13.426 25.489", "Si -1.797 9.584 26.852", "Si -1.781 11.506 28.222", "Si 0.141 7.629 29.554", "Si 0.064 11.514 18.685", "Si -3.770 5.740 20.046", "Si 2.009 9.584 21.407", "Si -1.825 3.810 22.766", "Si -3.744 15.357 24.133", "Si 0.118 1.885 25.492", "Si -1.798 13.426 26.852", "Si -5.637 7.657 28.204", "Si 0.142 11.495 29.597", "Si -3.786 7.664 18.683", "Si -3.770 9.587 20.045", "Si -1.840 5.737 21.407", "Si -1.825 7.660 22.771", "Si 0.105 3.806 24.126", "Si 0.122 5.725 25.491", "Si -5.653 9.586 26.854", "Si -5.634 11.506 28.225", "Si -3.699 7.655 29.546", "Si -3.785 11.514 18.685", "Si -3.770 13.439 20.046", "Si -1.840 9.584 21.406", "Si -1.825 11.508 22.765", "Si 0.105 7.656 24.134", "Si 0.122 9.584 25.492", "Si 2.054 5.723 26.851", "Si 2.070 7.644 28.210", "Si -3.701 11.504 29.586", "Si 0.169 1.871 30.939", "Si -5.592 5.731 32.299", "Si -5.584 7.644 33.683", "Si 0.182 11.454 35.103", "Si -3.714 5.653 36.540", "Si -1.630 1.846 37.916", "Si 0.147 5.735 30.957", "Si -5.579 9.548 32.281", "Si -5.556 11.482 33.608", "Si -3.735 7.623 35.157", "Si -3.641 9.647 36.356", "Si -1.532 5.782 37.465", "Si 0.149 9.531 30.922", "Si 2.088 5.743 32.306", "Si 2.120 7.673 33.683", "Si -3.572 11.493 34.921", "Si -3.508 13.371 36.324", "Si -2.442 7.599 38.698", "Si -3.689 5.754 30.924", "Si 2.076 9.558 32.270", "Si -1.839 3.794 33.596", "Si 0.206 -0.039 35.056", "Si 0.148 1.950 36.338", "Si -2.014 13.446 38.207", "Si -3.668 9.562 30.923", "Si -1.787 5.761 32.318", "Si -1.784 7.648 33.763", "Si 0.125 3.733 34.818", "Si 0.337 5.650 36.106", "Si -5.645 10.344 37.501", "Si -3.684 13.432 30.948", "Si -1.754 9.528 32.309", "Si -1.666 11.476 33.612", "Si 0.208 7.729 35.061", "Si 0.132 9.588 36.578", "Si 2.204 5.032 37.344", "Ni -5.739 9.795 39.744", "Ni 0.769 4.338 40.393", "Si -3.682 9.754 39.030", "Si -4.553 11.530 40.749", "Ni -3.021 8.410 42.413", "Ni -4.169 10.697 43.007", "Si -5.285 9.044 41.855", "Si 1.213 3.616 43.542", "Ni -0.583 6.461 39.669", "Ni -1.467 9.034 40.288", "Si 1.817 6.111 39.364", "Si 0.662 8.226 40.785", "Ni 2.323 5.254 42.371", "Ni 1.143 7.532 43.021", "Si 0.018 5.849 41.866", "Si -1.078 8.244 43.622", "Ni -2.370 11.561 39.590", "Ni -3.769 13.691 40.393", "Si -0.334 10.596 38.897", "Si -5.311 5.456 40.913", "Ni 0.006 9.844 42.347", "Ni -1.108 12.222 43.055", "Si -2.198 10.616 41.779", "Si -3.391 12.893 43.573", "Ni 2.679 8.193 39.699", "Ni -2.347 2.742 40.214", "Si -6.624 7.764 39.270", "Si -0.036 2.147 40.861", "Ni -6.114 6.869 42.416", "Ni 0.424 1.416 43.081", "Si 3.153 7.481 41.874", "Si -1.890 2.033 43.594", "W -3.465 5.261 39.248", "Ni -4.379 7.712 40.204", "Si -1.005 4.090 39.021", "Si -2.375 6.773 41.020", "Ni -0.835 3.652 42.385", "Ni -1.939 5.981 43.097", "Si -3.047 4.369 41.704", "Si -4.147 6.743 43.619", "Ni -1.891 9.544 37.793", "Ni -5.699 9.832 45.099", "Ni 0.835 4.404 45.756", "Si -3.432 9.180 44.567", "Si -4.581 11.448 46.312", "Ni -3.026 8.347 47.831", "Ni -5.679 9.813 50.557", "Ni 0.873 4.412 51.213", "Ni -4.180 10.653 48.499", "Si -3.412 9.132 50.015", "Si -5.298 9.035 47.293", "Si 1.248 3.622 49.039", "Si -4.564 11.445 51.802", "Ni -3.007 8.349 53.259", "Ni -4.162 10.658 53.937", "Si -5.272 9.029 52.725", "Si 1.272 3.640 54.471", "Ni -0.320 6.706 45.096", "Ni -1.463 9.046 45.792", "Si 1.937 6.038 44.556", "Si 0.785 8.343 46.328", "Ni 2.353 5.256 47.825", "Ni -0.290 6.726 50.558", "Ni -1.438 9.033 51.219", "Ni 1.197 7.554 48.505", "Si 1.977 6.045 50.017", "Si 0.089 5.923 47.284", "Si -1.060 8.243 49.048", "Si 0.821 8.363 51.802", "Ni 2.382 5.269 53.259", "Ni 1.227 7.579 53.937", "Si 0.117 5.949 52.725", "Si -1.038 8.259 54.471", "Ni -2.611 11.378 45.093", "Ni -3.783 13.664 45.769", "Si -0.364 10.673 44.545", "Si -1.506 12.994 46.326", "Ni 0.042 9.876 47.831", "Ni -2.598 11.355 50.556", "Ni -3.746 13.656 51.213", "Ni -1.105 12.191 48.506", "Si -0.333 10.668 50.016", "Si -2.220 10.575 47.286", "Si -3.369 12.870 49.040", "Si -1.485 12.985 51.802", "Ni 0.073 9.888 53.259", "Ni -1.082 12.198 53.937", "Si -2.192 10.569 52.725", "Si -3.347 12.879 54.471", "Ni 2.744 8.249 45.108", "Ni -2.252 2.860 45.779", "Si -6.516 7.617 44.606", "Si 0.024 2.187 46.308", "Ni -6.113 6.810 47.825", "Ni 2.790 8.270 50.557", "Ni -2.209 2.872 51.216", "Ni 0.434 1.407 48.496", "Si -6.492 7.593 50.014", "Si 3.162 7.473 47.297", "Si -1.836 2.079 49.042", "Si 0.053 2.204 51.802", "Ni -6.087 6.809 53.259", "Ni 0.458 1.419 53.937", "Si 3.197 7.489 52.725", "Si -1.807 2.100 54.471", "Ni -3.398 5.192 45.118", "Ni -4.533 7.524 45.785", "Si -1.145 4.470 44.574", "Si -2.278 6.819 46.328", "Ni -0.729 3.709 47.822", "Ni -3.368 5.194 50.559", "Ni -4.518 7.496 51.215", "Ni -1.869 6.021 48.504", "Si -1.103 4.502 50.015", "Si -2.993 4.396 47.292", "Si -4.135 6.710 49.040", "Si -2.257 6.825 51.802", "Ni -0.697 3.729 53.259", "Ni -1.852 6.039 53.937", "Si -2.962 4.410 52.725", "Si -4.117 6.719 54.471"]}, "notes_on_the_results": {"warnings": ["In r²SCAN the segregation energy from NiSi changes by +0.17 eV at the lower density, so the main value isn't a lone dopant's."]}, "run_times": ["r²SCAN relaxation in our DFT code, 16 runs (271 to 272 atoms): 343 to 996 s each on 16 vCPUs (AMD EPYC).", "search of the dopant's sites with the learned potential PET-MAD (271 atoms): 1,418 s on 16 vCPUs (Intel Xeon).", "r²SCAN single point in our DFT code, 8 runs (2 to 271 atoms): 3 to 324 s each on 16 vCPUs (AMD EPYC).", "r²SCAN single point in our DFT code, 12 runs (271 to 542 atoms): 379 to 839 s each on 32 vCPUs (AMD EPYC).", "HSE06 single point in our DFT code, 3 runs (271 atoms): 555 to 1,128 s each on 60 vCPUs (Intel Xeon).", "HSE06 single point in our DFT code, 3 runs (271 atoms): 446 to 518 s each on 32 vCPUs (AMD EPYC).", "r²SCAN relaxation in our DFT code, 3 runs (542 atoms): 596 to 1,084 s each on 60 vCPUs (AMD EPYC, Intel Xeon).", "r²SCAN band edges of a bulk crystal in our DFT code, 2 runs (2 atoms): 5 s each on 16 vCPUs (AMD EPYC).", "HSE06 band edges of a bulk crystal in our DFT code (2 atoms): 7 s on 16 vCPUs (AMD EPYC)."]}